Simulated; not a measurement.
{"material": "amorphous B₅₆Si₄₄ oxide", "nominal_atomic_percent": {"B": 20.59, "O": 63.24, "Si": 16.18}, "how_its_cells_were_made": "The learned potential PET-MAD-S 1.6 cooled 6 melts of about 99 atoms (starting temperature 4100 to 4500 K) at 110 to 120 K/ps, with its pressure corrected to DFT's, to 45% of their starting temperature, and then to 300 K in a few ps. VASP, in r²SCAN+rVV10 without spin, then relaxed each glass's atoms and volume at 0 K. Springs kept the hot anions from pairing. So fast a quench leaves more disorder than a real glass has, and the composition may really crystallise or unmix.", "caution": "Some of these results are doubtful; see the notes after them.", "cell": "Number 4 of 6. One cell's values scatter about the glass's.", "atoms_in_the_cell": {"B": 22, "O": 65, "Si": 16}, "structure": {"method": "A learned potential's quench, last relaxed in r²SCAN+rVV10 by our DFT code.", "cubic_cell_side_angstrom": 11.136, "positions_angstrom": {"B": [[1.03, 1.57, 2.62], [4.74, 8.59, 6.66], [4.2, 0.25, 8.75], [7.81, 0.35, 1.62], [4.42, 2.41, 9.78], [5.36, 0.32, 0.96], [5.52, 2.51, 4.3], [10.75, 1.0, 8.77], [2.55, 9.52, 6.1], [6.17, 4.42, 5.8], [11.05, 6.54, 0.42], [5.85, 7.86, 2.68], [0.42, 8.82, 0.96], [8.73, 8.16, 10.2], [1.72, 9.49, 8.48], [6.85, 7.34, 9.22], [10.44, 5.78, 4.54], [8.05, 3.71, 0.91], [8.15, 8.05, 1.61], [10.79, 4.67, 7.95], [1.7, 5.66, 4.69], [10.24, 2.82, 1.58]], "O": [[9.84, 0.88, 7.76], [2.4, 3.07, 7.05], [3.91, 9.47, 6.05], [10.52, 9.7, 4.13], [8.22, 7.27, 9.28], [8.67, 7.8, 0.39], [8.5, 4.06, 10.8], [5.24, 3.32, 10.36], [4.45, 1.98, 3.63], [6.77, 3.96, 1.29], [6.51, 0.81, 1.5], [2.07, 6.51, 3.69], [0.12, 0.64, 5.54], [10.53, 7.13, 4.46], [4.18, 1.0, 1.17], [4.96, 1.19, 9.41], [0.2, 7.82, 0.04], [5.36, 3.69, 4.97], [5.07, 5.76, 0.34], [2.63, 6.43, 1.12], [3.09, 2.65, 9.53], [6.57, 10.37, 4.49], [4.03, 8.1, 10.8], [6.34, 8.52, 9.69], [0.95, 5.1, 7.82], [9.24, 5.11, 4.59], [0.85, 1.52, 8.52], [5.37, 10.28, 0.29], [8.99, 8.19, 2.65], [3.66, 5.17, 8.06], [3.22, 0.64, 7.88], [4.61, 7.57, 2.25], [10.45, 3.8, 8.97], [10.42, 0.62, 10.03], [10.85, 3.24, 0.43], [8.34, 0.3, 2.87], [6.79, 8.11, 1.71], [2.56, 5.39, 5.71], [6.1, 8.68, 6.49], [8.52, 11.1, 0.53], [4.39, 10.06, 8.97], [2.13, 2.29, 2.25], [10.53, 5.73, 10.62], [8.9, 3.1, 1.82], [10.9, 2.08, 2.5], [4.22, 7.56, 7.37], [1.82, 9.16, 7.23], [9.76, 2.79, 5.89], [8.39, 8.55, 5.2], [6.07, 6.3, 8.78], [7.44, 4.04, 6.14], [9.3, 9.35, 9.86], [0.19, 6.11, 1.71], [0.46, 5.06, 4.68], [9.81, 5.06, 7.09], [5.63, 5.55, 6.34], [6.72, 1.88, 4.35], [6.11, 7.86, 4.01], [4.21, 3.63, 1.61], [1.2, 8.51, 2.06], [1.88, 9.88, 5.0], [8.61, 0.48, 5.49], [1.18, 0.34, 3.16], [10.91, 10.01, 0.83], [1.51, 9.82, 9.64]], "Si": [[4.92, 6.12, 7.66], [7.55, 0.51, 4.28], [10.09, 4.19, 10.48], [2.38, 4.69, 7.17], [9.02, 4.22, 5.94], [2.34, 1.97, 8.24], [9.59, 8.4, 4.13], [9.82, 10.53, 10.87], [4.11, 6.97, 0.81], [5.02, 9.25, 10.24], [1.54, 6.9, 2.22], [3.74, 2.2, 2.19], [0.61, 10.7, 4.44], [6.82, 8.88, 5.05], [5.33, 4.18, 0.59], [9.87, 1.21, 6.17]]}}, "density": {"method": "The volume that VASP's r²SCAN+rVV10 gave after the learned potential's quench.", "known_error": "It was 4% from the measured density (root mean square) in 45 oxide glasses and dense films.", "g_per_cm3": 2.08}, "thermal_conductivity": {"method": "Calculated by the harmonic theory of Allen and Feldman, in r²SCAN+rVV10 without spin, by our plane-wave PAW DFT code. That relaxed the cell's atoms again at its volume, to 0.003 eV/Å, and found its force constants by perturbation theory, at 500 eV and Γ. They were interpolated to 4×4×4 wavevectors, with the long-ranged forces of the Born charges. A mode's diffusivity sums its couplings to the others by the heat flux, and we gave that sum's delta function a Gaussian's standard deviation of 1.8 meV, which is four spacings of the lower half of the modes. The modes have Bose–Einstein statistics, and the structure is frozen at every temperature. Anharmonicity, the long free paths of sound waves, any electrons' heat and a film's interfaces are left out.", "known_error": "It usually reads low, and it failed its check on films. For about 55 bulk oxide glasses at room temperature, it gave a median 0.8 of the measured value, and 0.65 to 1.1 for eight in ten. About a quarter of those were measured as diffusivities, which we multiplied by our own heat capacities. For 19 oxide and nitride films the median was 0.8 too, but that range was 0.5 to 1.6, and it predicted the changes between one laboratory's films no better than assuming none. In–Zn and In–Ga–Zn oxides read 0.45 to 0.75, and no oxide of Hf or Zr could be checked. Other temperatures are nearly unchecked, and the cold values can be much lower still, as Si₃N₄'s was at 100 K.", "at_300_k_w_per_m_k": 0.695, "along_x_y_and_z_at_300_k_w_per_m_k": [0.829, 0.675, 0.583], "by_temperature_w_per_m_k": {"100 K": 0.351, "150 K": 0.474, "200 K": 0.566, "250 K": 0.638, "300 K": 0.695, "400 K": 0.782, "500 K": 0.842, "600 K": 0.886}}, "dielectric_response": {"method": "Perturbation theory in r²SCAN+rVV10 by our DFT code, on a shifted 2×2×2 mesh, with the ions' part from the harmonic modes at Γ. One soft mode can dominate that part in a cell.", "known_error": "These weren't themselves checked against measurements. In 356 oxide cells both constants were a median 2% above those of a method in VASP, whose static constant erred by about 25% against measured oxides. That one was 1.6 to 1.8 times too high for five of nine films with much La or Zr, and only 0.4 to 0.6 of the four highest measured constants, those of Nb₂O₅, SrTa₂O₆, LaLuO₃ and a bismuth borate.", "electronic_dielectric_constant": 2.18, "static_dielectric_constant": 3.71, "mean_born_charges_e": {"B": 2.21, "O": -1.56, "Si": 3.31}}, "notes_on_the_results": {"caution": ["In this cell, as last relaxed in r²SCAN+rVV10 by our DFT code, boron has only two neighbours within 2 Å at 1 of 22 sites. The learned potential's fast quench often leaves such atoms, which a real glass needn't have. In r²SCAN+rVV10, cells with them typically have a harmonic mode at 1,800 to 2,100 cm⁻¹, which cells without them lack."]}, "run_times": ["r²SCAN+rVV10 relaxation, perturbation theory with a field and Allen–Feldman sums in our DFT code (103 atoms): 464 s on 16 vCPUs (AMD EPYC)."]}